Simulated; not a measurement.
{"formula": "PbCdZnF6", "space_group": "P-31c", "property": "electric field gradients and quadrupole couplings", "method": {"name": "r²SCAN", "program": "dft", "known_error": "In our tests on 74 crystals, 83 quadrupole couplings of various elements lay typically 10% from the measured ones, and within 25% four times in five, though small ones can be far off."}, "notes": ["The gradients are for atoms at rest. Vzz is the tensor's principal value of largest size. A coupling is the size of eQVzz/h, for the isotope's tabulated quadrupole moment Q (Stone, IAEA, INDC(NDS)-0833, 2021).", "Spin–orbit coupling is left out, which can move the gradients at and beside Pb. In our tests it moved some heavy elements' by next to nothing, and Bi's in Bi₂Se₃ by over half.", "We haven't compared a gradient at Pb with measurement, so the known error doesn't cover it.", "The remaining notes are on the crystal's structure and ground state.", "Without spin–orbit coupling, the gap in r²SCAN of a halide of Tl or Pb is typically about 10% too narrow.", "With spin–orbit coupling a gap in r²SCAN is usually too narrow, so it needn't be nearer the real one than the gap without."], "structure": {"cell": {"a": 5.618, "c": 10.244}, "sites": [["Pb", "2b", 0, 0, 0], ["Cd", "2c", "1/3", "2/3", 0.25], ["Zn", "2d", "2/3", "1/3", 0.25], ["F", "12i", 0.0263, 0.371, 0.6399]], "relaxed_in": "r²SCAN", "starting_structure": "a calculated one from the Alexandria database"}, "values": {"sites": {"Pb": {"Vzz_1e21_V_per_m2": -1.2, "asymmetry": 0.0}, "Cd": {"Vzz_1e21_V_per_m2": 4.97, "asymmetry": 0.0}, "Zn": {"Vzz_1e21_V_per_m2": 0.65, "asymmetry": 0.0, "Vzz_axis": "along c", "isotope": "67Zn", "quadrupole_coupling_size_MHz": 1.93, "highest_NQR_line_MHz": 0.579}, "F": {"Vzz_1e21_V_per_m2": -6.25, "asymmetry": 0.24}}}, "ground_state": {"method": "r²SCAN", "program": "dft", "energy_above_hull_meV_per_atom": 42, "magnetic_order": "none"}, "run_times": {"this_property": ["r²SCAN single point with electric field gradients (18 atoms, 196 k-points): 30 s on 4 vCPUs (Intel Xeon)."]}}